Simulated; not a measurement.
{"title": "On bare amorphous Al₂O₃, Hhfac hands one hfac to one Al atom, while the rest of it bonds to an O atom", "sort": "barrier of a ligand's transfer to an oxide", "process": "A model of a step in thermal atomic layer etching. Materials and reagents are varied systematically, so this pair needn't be a known or workable etch.", "equation": "O* + Hhfac → O–H* + hfac*", "notation": "A star marks what is bound to the surface. Each gas is the one written molecule, though some would condense or form dimers, as those of Al and Ga do strongly. hfac is hexafluoroacetylacetonate.", "surface": "bare amorphous Al₂O₃. The reacting atom is one of the top Al atoms, chosen for its low coordination. It starts with 3 O as neighbours. Only paths that hand the ligand to that atom were searched.", "series": [{"series": "On oxides, Hhfac hands one hfac to a metal atom, while the rest of it bonds to an O atom", "what_changes": "the surface", "here": "bare amorphous Al₂O₃"}, {"series": "On bare amorphous Al₂O₃, HL hands one L to one Al atom, while the rest of it bonds to an O atom", "what_changes": "the ligand L", "here": "hfac"}], "method": {"slab": "The slab was cut from a glass that the learned potential PET-MAD-S 1.6 quenched from the melt, and that r²SCAN+rVV10 relaxed to zero stress. Its lower part is held, and carries three split water molecules. That potential placed the water, and annealed the slab, and r²SCAN+rVV10 then chose among several forms. For this record DFT relaxed all but the 52 held atoms of the slab's 99 (Al₃₆H₆O₅₇), in a periodic cell of 10.36 by 10.70 Å at 90° (1.11 nm²) that is 30 Å high.", "dft": "Plane-wave PAW DFT, with a cutoff of 570 eV (around which the plane waves fade out), the Γ point alone, Gaussian smearing of 0.02 eV and a dipole correction. Each gas is one molecule in a box, at the same cutoff. Structures were converged on r²SCAN+rVV10's own forces, to 0.03 eV/Å unless a doubt says otherwise, by our optimiser, in which a learned potential only chooses the next point. Each energy is then a single point with a search for lower electronic states, magnetic ones included. The values in HSE06-D3(BJ), rev-vdW-DF2, RPBE and ωB97M-V are such single points on r²SCAN+rVV10's structures, and not those methods' own minima or saddles. RPBE has no dispersion term, so can put a state that dispersion binds, as it does a large adsorbed molecule, far too high.", "search": "Paths were searched with the potential PET-MAD (PET-MAD-S 1.6, learned from r²SCAN without spin), with D3(BJ) added. From 16 choices of reacting atoms it relaxed 288 poses with the bonds half made, tried to climb from 37 of them to saddles, and drove the bonds from 20 other starts, and found 17 paths, repeats included. The choices were of these sorts: H goes to a bridging O of the same Al atom; H goes to a bridging O that isn't bonded to that Al atom. One of the lowest paths was then tried in DFT. A lower path, or another reaction altogether, may exist. Any barrier between the gas and the path's start wasn't searched for in DFT.", "zero_point_terms": "They are harmonic, from the vibrations of 20 atoms at and around the reacting bonds, with all the others held."}, "known_errors": ["This sort of step hasn't been checked against measurements on surfaces.", "A search with twice the effort and another seed led DFT to a highest saddle or a product over 0.1 eV lower in 8 of 28 repeated cases (by up to 1.19 eV), and to another sort of outcome in 3. On bare oxides alone, it found a lower one in 4 of 7. A finer k-mesh changed 14 cases' energies by 0.003 eV on average (0.4% of their mean size), and by at most 0.01.", "Molecules and crystals passed our check of the changes between like cases, against measured or tabulated enthalpies, which include the vibrations that these energies lack. r²SCAN+rVV10's mean errors, with their shares of the enthalpies' mean size, were 0.17 eV (5%) for 19 sublimations of halides, 0.10 eV (9%) for 13 gaseous dimers and adducts, 0.31 eV (33%) for 9 gas reactions that each exchange two to four F for Cl (half of it from InF₃ alone) and 0.33 eV (35%) for 4 reactions that form gaseous acetylacetonates. In the first two groups its values mostly lie above the enthalpies. On r²SCAN+rVV10's structures the four shares were 4, 8, 50 and 52% in HSE06-D3(BJ); 11, 10, 39 and 46% in rev-vdW-DF2; 43, 42, 41 and 53% in RPBE; 4, 5, 35 and 24% in ωB97M-V.", "Energies are electronic ones, extrapolated to no smearing, with no zero-point, thermal or entropy terms and no spin–orbit coupling. They hold for this slab and coverage, and the slab's size wasn't varied for this case."], "doubts": ["This is one patch of 1.1 nm² of one glass, whose sites differ from each other and from other patches'."], "reacting_bonds": {"site_and_mechanism": "H goes to a bridging O of the same Al atom", "bonds_to_form": ["O101–Al88", "H100–O71"], "bonds_to_break": ["H100–O113"], "bonds_free_to_break_or_stay": ["O71–Al88"]}, "outcome": "No barrier was found along this path. DFT followed it downhill to the reacted state. It starts 0.30 eV below the reactants apart, with the gas's nearest atom 2.5 Å from one of the surface's. The gas can also stay whole, as the adsorbed complex, and the barrier from that is unknown.", "values": [{"quantity": "barrier from the path's start to its end", "definition": "No saddle was found, in r²SCAN+rVV10. The other methods didn't test that.", "eV": {"r²SCAN+rVV10": 0.0}}, {"quantity": "adsorption energy", "definition": "The energy of the adsorbed complex less that of the reactants apart. It's negative where the gas binds, before it reacts. Only places near the reacting sites were searched.", "eV": {"r²SCAN+rVV10": -1.49, "HSE06-D3(BJ)": -1.31, "rev-vdW-DF2": -1.22, "RPBE": 0.0, "ωB97M-V": -1.47}, "agreement": "The slab's 4 methods with dispersion agree on the sign, and span 0.27 eV, or 18% of r²SCAN+rVV10's value.", "zero_point_term_to_add_eV": {"r²SCAN+rVV10": 0.04}}, {"quantity": "reaction energy", "definition": "The energy of the path's end less that of the reactants apart. It's negative where the step releases energy. The product is the minimum in which this path ends, and may not be the lowest.", "eV": {"r²SCAN+rVV10": -2.84, "HSE06-D3(BJ)": -2.76, "rev-vdW-DF2": -2.52, "RPBE": -1.76, "ωB97M-V": -2.82}, "agreement": "The slab's 4 methods with dispersion agree on the sign, and span 0.32 eV, or 11% of r²SCAN+rVV10's value. RPBE, without dispersion, has the same sign as r²SCAN+rVV10.", "zero_point_term_to_add_eV": {"r²SCAN+rVV10": 0.05}}, {"quantity": "reaction energy once the surface has settled", "definition": "The same equation's energy, with the surface after in the lowest form that a separate search found for the ligand on that atom. It was relaxed by DFT, at a cutoff of 570 eV throughout, and no path to it was calculated. This record's doubts don't cover that form. The surface's own O may have changed sites or bonds in it.", "eV": {"r²SCAN+rVV10": -3.15, "rev-vdW-DF2": -2.87, "RPBE": -1.82, "HSE06-D3(BJ)": -2.91, "ωB97M-V": -3.14}, "agreement": "The slab's 4 methods with dispersion agree on the sign, and span 0.28 eV, or 9% of r²SCAN+rVV10's value. RPBE, without dispersion, has the same sign as r²SCAN+rVV10."}], "states": {"about": "All of these are r²SCAN+rVV10's, unless a key names another method. An atom's number is its place in the cell, and a bonded neighbour is any atom within about 1.3 times the sum of the covalent radii, which at a saddle can be a mere contact. Energies count from the surface before the step, with any arriving gas far away. Stiff vibrations are the harmonic ones above 1300 cm⁻¹, of the atoms around the reacting bonds alone. A slab's gap and edges are those of the whole thin slab at its k-points, surface states and underside included, so they aren't the material's own. Where a molecule has no bound empty level, its LUMO is a state of its box. The dipole is the whole cell's, and is positive where its positive end is on top.", "in_order": [{"state": "the surface before the step", "is": "a minimum", "lengths_Å": {"O71–Al88": 1.67}, "bonded_neighbours_Å": {"O71": "Al88 1.67, Al89 1.77", "Al88": "O71 1.67, O82 1.67, O61 1.76"}, "bader_charges_e": {"O71": -1.68, "Al88": 2.54}, "gap_eV": {"r²SCAN+rVV10": 4.33, "HSE06-D3(BJ)": 5.39}, "band_edges_from_the_vacuum_eV": {"r²SCAN+rVV10": {"highest_filled": -7.2, "lowest_empty": -2.87}, "HSE06-D3(BJ)": {"highest_filled": -8.03, "lowest_empty": -2.64}}, "dipole_e_Å": -0.65}, {"state": "the arriving gas", "is": "a molecule of C₅H₂O₂F₆", "lengths_Å": {"H100–O113": 1.01}, "stiff_vibrations_per_cm": [1330, 1401, 1477, 1655, 1692, 2896, 3244], "bonded_neighbours_Å": {"H100": "O113 1.01", "O101": "C102 1.23", "O113": "H100 1.01, C108 1.31"}, "bader_charges_e": {"H100": 0.65, "O101": -1.15, "O113": -1.16}, "homo_lumo_gap_eV": {"r²SCAN+rVV10": 3.76, "HSE06-D3(BJ)": 4.67}}, {"state": "the adsorbed complex", "is": "a minimum off the path, the lowest that was found with the gas whole, which may lie at another site", "energy_eV": -1.49, "lengths_Å": {"H100–O113": 0.98, "O101–Al88": 1.9, "C102–Al88": 2.88}, "stiff_vibrations_per_cm": [1400, 1472, 1604, 1635, 3229, 3427], "bonded_neighbours_Å": {"Al88": "O71 1.68, O82 1.70, O61 1.82, O101 1.90", "H100": "O113 0.98", "O101": "C102 1.26, Al88 1.90", "C102": "O101 1.26, C107 1.39, C103 1.54", "O113": "H100 0.98, C108 1.29"}, "bader_charges_e": {"Al88": 2.58, "H100": 0.67, "O101": -1.31, "C102": 0.9, "O113": -1.17, "sum over the atoms from the gas": -0.07}, "gap_eV": {"r²SCAN+rVV10": 1.87, "HSE06-D3(BJ)": 3.02}, "dipole_e_Å": -0.24, "other_bonds_since_the_reactants": "Al63–O77 formed"}, {"state": "the path's start", "is": "no minimum, but the point from which DFT's free relaxation began, as the potential's search placed it", "energy_eV": -0.3, "lengths_Å": {"O101–Al88": 3.31, "H100–O71": 2.53, "H100–O113": 0.99, "O71–Al88": 1.67}}, {"state": "the path's end", "is": "a minimum", "energy_eV": -2.84, "lengths_Å": {"O101–Al88": 1.87, "H100–O71": 0.96, "H100–O113": 2.19, "O71–Al88": 1.84}, "stiff_vibrations_per_cm": [1362, 1506, 1575, 1667, 3257, 3816], "bonded_neighbours_Å": {"O71": "H100 0.96, Al88 1.84, Al89 1.88", "Al88": "O82 1.71, O71 1.84, O61 1.85, O101 1.87, O113 1.98", "H100": "O71 0.96", "O101": "C102 1.27, Al88 1.87", "O113": "C108 1.25, Al88 1.98"}, "bader_charges_e": {"O71": -1.47, "Al88": 2.6, "H100": 0.61, "O101": -1.32, "O113": -1.28, "sum over the atoms from the gas": -0.31}, "gap_eV": {"r²SCAN+rVV10": 2.97, "HSE06-D3(BJ)": 4.13}, "dipole_e_Å": -0.36, "other_bonds_since_the_reactants": "Al88–O113 formed"}]}, "structures": {"about": "Positions in Å of the reacting groups and the atoms that hold them, with the vacuum along +z. The minima and saddles are r²SCAN+rVV10's. The slab is periodic in its plane, so two bonded atoms may be printed a cell apart.", "the path's start": "O61 11.08 5.61 14.82; O71 8.78 6.79 16.15; O82 11.57 8.15 15.58; Al88 10.39 6.97 15.71; Al89 7.73 5.74 15.16; H100 8.76 7.67 18.53; O101 10.46 7.14 19.01; C102 10.48 7.49 20.19; C103 11.72 7.21 21.06; F104 11.35 6.56 22.18; F105 12.62 6.48 20.43; F106 12.29 8.37 21.44; C107 9.41 8.17 20.85; C108 8.26 8.44 20.18; C109 7.10 9.16 20.84; F110 7.36 9.43 22.13; F111 6.85 10.32 20.22; F112 5.99 8.42 20.79; O113 7.99 8.14 18.93; H114 9.50 8.46 21.89", "the path's end": "O61 11.04 5.60 14.86; O71 8.80 6.69 16.12; O82 11.49 8.14 15.31; Al88 10.63 6.90 16.12; Al89 7.67 5.64 15.05; H100 8.39 7.41 16.61; O101 11.76 6.02 17.31; C102 12.42 6.54 18.25; C103 13.60 5.68 18.72; F104 13.18 4.46 19.06; F105 14.50 5.55 17.73; F106 14.23 6.21 19.78; C107 12.17 7.76 18.86; C108 11.01 8.46 18.51; C109 10.63 9.74 19.27; F110 11.50 10.02 20.25; F111 10.59 10.77 18.43; F112 9.42 9.60 19.82; O113 10.20 8.13 17.61; H114 12.81 8.12 19.65"}, "run_times": ["search for a molecule's low forms with the learned potential OrbMol-v2 (15 atoms): 82 s on 8 vCPUs (AMD EPYC).", "search for the step's paths with the learned potential PET-MAD and D3(BJ) (114 atoms): 5,249 s on 16 vCPUs (AMD EPYC).", "r²SCAN+rVV10 relaxation, with the learned potential PET-MAD choosing the steps, 8 runs (99 to 114 atoms): 67 to 448 s each on 16 vCPUs (AMD EPYC, Intel Xeon, Intel Xeon Platinum 8259CL).", "r²SCAN+rVV10 single point, with a search for lower electronic states, 10 runs (99 to 114 atoms): 59 to 134 s each on 16 vCPUs (AMD EPYC, Intel Xeon).", "r²SCAN+rVV10 relaxation of a molecule in the DFT code, with the learned potential PET-MAD choosing the steps (15 atoms): 44 s on 8 vCPUs (AMD EPYC).", "r²SCAN+rVV10 single point of a molecule in the DFT code, with a search for lower electronic states (15 atoms): 38 s on 8 vCPUs (AMD EPYC).", "r²SCAN+rVV10 search for saddles and their ends in the DFT code, with the learned potential PET-MAD choosing the steps (114 atoms): 309 s on 16 vCPUs (AMD EPYC).", "rev-vdW-DF2 single point of a molecule in the DFT code, with a search for lower electronic states (15 atoms): 22 s on 8 vCPUs (AMD EPYC).", "RPBE single point of a molecule in the DFT code, with a search for lower electronic states (15 atoms): 12 s on 8 vCPUs (AMD EPYC).", "HSE06-D3(BJ) single point of a molecule in the DFT code, with a search for lower electronic states, 2 runs (15 atoms): 17 to 19 s each on one H200.", "ωB97M-V single point of a molecule in the DFT code, with a search for lower electronic states, 2 runs (15 atoms): 18 to 22 s each on one H200.", "rev-vdW-DF2 single point, with a search for lower electronic states, 2 runs (99 to 114 atoms): 41 to 129 s each on 16 vCPUs (AMD EPYC, Intel Xeon).", "RPBE single point, with a search for lower electronic states, 2 runs (99 to 114 atoms): 36 to 80 s each on 16 vCPUs (AMD EPYC, Intel Xeon).", "HSE06-D3(BJ) single point, with a search for lower electronic states (99 atoms): 18 s on one H200.", "ωB97M-V single point, with a search for lower electronic states (99 atoms): 24 s on one H200.", "rev-vdW-DF2 single points on 2 structures in the DFT code, with a search for lower electronic states (114 atoms): 71 s on 16 vCPUs (AMD EPYC).", "RPBE single points on 2 structures in the DFT code, with a search for lower electronic states (114 atoms): 52 s on 16 vCPUs (AMD EPYC).", "HSE06-D3(BJ) single points on 2 structures in the DFT code, with a search for lower electronic states (114 atoms): 1,221 s on 16 vCPUs (Intel Xeon).", "ωB97M-V single points on 2 structures in the DFT code, with a search for lower electronic states (114 atoms): 2,051 s on 16 vCPUs (Intel Xeon).", "r²SCAN+rVV10 force constants by finite differences in the DFT code, 3 runs (99 to 114 atoms): 541 to 1,705 s each on 16 vCPUs (Intel Xeon).", "r²SCAN+rVV10 force constants by finite differences in the DFT code (15 atoms): 638 s on 8 vCPUs (AMD EPYC).", "search for low forms with the learned potential PET-MAD and D3(BJ), 4 runs (101 to 114 atoms): 1,222 to 3,011 s each on 16 vCPUs (AMD EPYC, Intel Xeon).", "search for low forms with the learned potential PET-MAD and D3(BJ), 2 runs (99 atoms): 2,168 to 2,262 s each on 32 vCPUs (AMD EPYC).", "HSE06-D3(BJ) single point, with a search for lower electronic states (114 atoms): 145 s on 16 vCPUs (AMD EPYC).", "ωB97M-V single point, with a search for lower electronic states (114 atoms): 785 s on 16 vCPUs (Intel Xeon).", "r²SCAN+rVV10 relaxation of a molecule in the DFT code, with the learned potential OrbMol-v2 choosing the steps (15 atoms): 27 s on 16 vCPUs (AMD EPYC).", "r²SCAN+rVV10 single point of a molecule in the DFT code, with a search for lower electronic states (15 atoms): 29 s on 16 vCPUs (AMD EPYC).", "rev-vdW-DF2 single point of a molecule in the DFT code, with a search for lower electronic states (15 atoms): 20 s on 16 vCPUs (AMD EPYC).", "RPBE single point of a molecule in the DFT code, with a search for lower electronic states (15 atoms): 13 s on 16 vCPUs (AMD EPYC)."]}